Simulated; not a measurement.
{"formula": "Y2Rh", "space_group": "C2/m", "property": "electric field gradients and quadrupole couplings", "method": {"name": "r²SCAN", "program": "dft", "known_error": "In our tests on 74 crystals, none a known magnet or with a U, 83 quadrupole couplings lay typically 10% from the measured ones, but small ones can be far off, and in four salts with nearly degenerate d orbitals Fe's Mössbauer splittings were mostly 1.6 to 3 times too large."}, "notes": ["The gradients are for atoms at rest. Vzz is the tensor's principal value of largest size. A site's number counts its element's sites in the structure's order.", "The gradients are those of the magnetic state, whose order, uneven filling of the orbitals or slight distortion can give a site a gradient or an asymmetry that the structure's symmetry forbids. Where it makes a site's atoms differ, the largest is given."], "caution": "Some of these results are doubtful; see the notes after them.", "structure": {"cell": {"a": 12.066, "b": 3.775, "c": 8.157, "beta": 124.33}, "sites": [["Y", "4i", 0.0809, 0, 0.3825], ["Y", "4i", 0.3285, 0, 0.9174], ["Rh", "4i", 0.3704, 0, 0.306]], "relaxed_in": "r²SCAN", "starting_structure": "a calculated one from the Alexandria database"}, "values": {"sites": {"Y1": {"Vzz_1e21_V_per_m2": -3.17, "asymmetry": 0.53}, "Y2": {"Vzz_1e21_V_per_m2": 3.51, "asymmetry": 0.68}, "Rh": {"Vzz_1e21_V_per_m2": 5.44, "asymmetry": 0.51, "Vzz_axis": "along b"}}}, "ground_state": {"method": "r²SCAN", "program": "dft", "energy_above_hull_meV_per_atom": 34, "magnetic_order": "ferromagnetic", "kind_of_order_is_decided_in_this_method": false}, "notes_on_the_results": {"notes": ["By Löwdin's projections, Rh's d orbitals hold 8.49 electrons, and dxy + dx²−y² − (dxz + dyz)/2 − dz² is −0.03, with z along the axis of Vzz. These counts move charge from anions to cations, so they compare only between sites with like neighbours, and to about 0.03 electron. A positive imbalance makes Vzz more positive, but uneven p orbitals, which aren't counted, often outweigh it.", "At Y1 and Y2, a coarser mesh of k-points may change the gradient by up to a quarter, or by 0.04 × 10²¹ V/m² where it is small.", "The remaining notes are on the crystal's structure and ground state.", "The magnetic order is undecided, since a rougher run with opposed spins, which are slight within the atomic spheres, ended near or below parallel spins and wasn't followed up. DFT often gives a metal weak moments that the real one lacks, so this one's may not be real."]}, "run_times": {"this_property": ["r²SCAN single point with electric field gradients, 2 runs (6 atoms, spin-polarised): 48 s (1,344 k-points) and 96 s (2,700 k-points) on 16 vCPUs (AMD EPYC).", "r²SCAN single point (6 atoms, 648 k-points, spin-polarised): 46 s on 16 vCPUs (AMD EPYC).", "Together these used 51 vCPU-minutes."]}}